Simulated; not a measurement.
{"formula": "Li2AgAl", "space_group": "F-43m", "property": "electron–phonon coupling and superconductivity", "method": {"name": "Harmonic phonons and their coupling to the electrons by linear response in r²SCAN, without spin–orbit coupling, and then the isotropic Eliashberg equations, with an assumed μ* of 0.13, the conventional value (arXiv:cond-mat/9604124), which we take at the phonons' root mean square energy", "program": "dft", "known_error": "In our tests on 39 superconductors it gave 0.3 to 5.5 times the measured transition temperature, and typically 1.3 times, on 20 its λ was typically 1.5 times the value inferred from experiment, and a few metals that hardly superconduct, or don't, got transitions of up to 12 K."}, "notes": ["The mesh of phonons stands for a supercell 13 Å wide. The electrons' smearing of 0.4 eV, with which the phonons were calculated, can hide a weak charge-density wave. For the sums over the Fermi surface, the phonons and their coupling were interpolated onto a much denser mesh.", "A transition temperature of zero means that none was found down to 0.1 K.", "Our own script gets the gap at 0 K, which is Δ and not 2Δ, from the isotropic transition by Mitrović's fit, the coherence length from that gap, and the penetration depth from λ and the plasma energy, as means over directions for a crystal without defects."], "caution": "Some of these results are doubtful; see the notes after them.", "values": {"electron_phonon_coupling_lambda": 0.37, "lambda_by_the_element_that_moves": {"Li": 0.12, "Ag": 0.12, "Al": 0.13}, "three_lowest_branches_share_of_lambda_percent": 33, "most_strongly_coupled_share_of_the_zone_that_gives_half_of_lambda_percent": 46, "superconducting_temperature_K": 0.17, "superconducting_temperature_at_other_mu_star_K": {"0.10": 0.48, "0.16": 0}, "superconducting_temperature_anisotropic_K": 0.18, "superconducting_temperature_by_mcmillans_formula_K": 0.21, "superconducting_temperature_by_allen_and_dynes_formula_K": 0.22, "superconducting_gap_meV": 0.026, "london_penetration_depth_nm": 30, "coherence_length_nm": 6500, "sommerfeld_coefficient_with_phonon_enhancement_mJ_per_K2_per_mol_of_formula_units": 4.0, "states_of_both_spins_at_fermi_level_per_eV_per_atom": 0.31, "plasma_energy_eV": 7.8, "root_mean_square_fermi_speed_1e6_m_per_s": 1.08, "coupling_weighted_logarithmic_mean_phonon_energy_meV": 19, "coupling_weighted_root_mean_square_phonon_energy_meV": 27, "lambda_times_mean_square_phonon_energy_meV2": 270, "phonon_energy_below_which_half_of_lambda_lies_meV": 21, "highest_phonon_energy_meV": 51}, "structure": {"cell": {"a": 6.272}, "sites": [["Li", "4a", 0, 0, 0], ["Li", "4c", 0.25, 0.25, 0.25], ["Ag", "4b", 0.5, 0.5, 0.5], ["Al", "4d", 0.75, 0.75, 0.75]], "relaxed_in": "r²SCAN", "starting_structure": "a measured one from the Crystallography Open Database"}, "ground_state": {"method": "r²SCAN", "program": "dft", "energy_above_hull_meV_per_atom": 0, "magnetic_order": "none"}, "notes_on_the_results": {"notes": ["The anisotropic transition temperature is from equations that let the gap vary over the Fermi surface, and follow the density of states away from the Fermi level. At a quarter of that temperature, the middle 90% of the states at the Fermi level have gaps of 0.023 to 0.029 meV, a spread of 22% of their mean. With a transition under 1 K, that spread is unsure, and isn't among the values.", "With an eighth of the points on the mesh for the Fermi surface, λ comes out within 1%, and the transition within 0.1 K. The full mesh's density of states is within 3% of the converged one. The phonons' own mesh wasn't refined. The phonons were calculated directly at none of the wavevectors that would double the primitive cell, so an instability there could be missed."]}, "run_times": {"this_property": ["r²SCAN single point (4 atoms, 5×5×5 k-mesh): 7 s on 4 vCPUs (Intel Xeon).", "r²SCAN relaxation, 2 runs (4 atoms, 2 steps): 12 s (9×9×9 k-mesh) and 19 s (15×15×15 k-mesh) on 4 vCPUs (Intel Xeon).", "r²SCAN DFPT electron–phonon coupling with its ground state, Boltzmann resistivity and Eliashberg equations (4 atoms, 9×9×9 k-mesh, 3×3×3 q-mesh, 22×22×22 fine k- and q-mesh): 2.9 min on 16 vCPUs (AMD EPYC).", "Together these used 48 vCPU-minutes."]}}